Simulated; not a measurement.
{"capacitor": "A film of wurtzite Zn₀.₆₇Mg₀.₃₃O (0001), 8 cation planes thick, at the polar bulk's lattice, between Rh(111) electrodes", "model": "It's a periodic stack at 0 K, which starts as one domain with abrupt, coherent interfaces, though the search may move their outermost anions. One slab of the electrode joins the film's top to the next image's bottom, which shorts the capacitor. The cell's area is 81.7 Å², each plane has 9 of the film's cations, and the electrodes are strained onto it. The alloy is one ordered arrangement, with the same composition in every layer, and its rarer cations in zigzag chains of neighbours across the film, so its gap can differ from a random alloy's. Unless a change is named, the film starts stoichiometric, in whole bilayers. Polarisation is counted from the flat, layered form's, so it points to the metal-polar face.", "method": "Plane-wave PAW DFT in VASP 6.6.1 at 520 eV, with 2 irreducible k-points, Gaussian smearing of 0.15 eV and no spin. For each face the learned potential PET-MAD proposed structures, from a basin-hopping search of the registry and the outermost atoms' places, at one orientation of the electrode. Where it found several low ones, they were ranked by three DFT steps each, in a film of 6 cation planes whose middle was held as in the bulk. The whole stack's atoms and its third cell vector were then relaxed in r²SCAN+rVV10, with PET-MAD proposing the steps. Every other method is a single point on that structure. A barrier is the distance from the Fermi level to the film's band edge, extrapolated to its outermost cations along the straight line of the electrostatic potential at its middle's atoms, whose slope is the field. In a polar (001) fluorite that line is fitted with a tail from each face, which falls to 31% a plane, so its field is the one that the middle would have without the faces' distortions. r²SCAN+rVV10's edges are those of a crystal that repeats the film's middle, on a Γ-centred mesh and without spin–orbit coupling. Each other method's edges are those, moved by its difference from r²SCAN+rVV10 in the bulk. r²SCAN+rVV10, PBEsol, LDA and RPBE, whose gaps are too small, are each self-consistent in the whole stack. The values with HSE06's edges keep r²SCAN+rVV10's potential and Fermi level in the stack. The polarisation is the Berry phase of the crystal that repeats the middle, and the displacement field adds the electrons' response to the film's field, by PBEsol's optical permittivity. A layer's offset is null where it lacks a fifth or more of the bulk's anions. A contact is a pair within 1.2 times the sum of its covalent radii, and isn't a bond where anions lie between two metals.", "known_errors": "These ideal interfaces miss our marks against measured ones, which are rough, oxidised and full of defects. Our 52 barriers with HSE06's edges are a mean of 0.6 eV (28%) off, counting three that we couldn't calculate as wholly wrong, and their changes between electrodes 0.47 eV (94%), with 71% of signs right. In GaN the Fermi level always came out too near the valence band, by up to 1.2 eV. In our own tests, HSE06 in the whole stack differed from its edges alone by a mean of 0.15 eV, and by up to 0.7 (25%). An electrode twice as thick moved two stacks' barriers by up to 0.07 eV (3%), and Quantum ESPRESSO matched VASP's PBEsol barriers to a mean of 0.01 eV (under 1%). The barriers' changes on switching also miss our mark. Eight are a mean of 0.7 eV (130%) from measured ones, which is worse than guessing no change. SrRuO₃'s screening length on BaTiO₃ is 2.1 and 3.4 times two measured ones. An electrode twice as thick moved two stacks' changes by 0.05 eV (14 and 10%). Faces of nearly the same energy can have very different barriers, and the search can miss a lower one. Between HfO₂, Hf₀.₅Zr₀.₅O₂ and ZrO₂ on one electrode, beyond the usual shift between those films, 30% of the barriers differed by over 0.25 eV (14% of their mean), and the worst by 2.5 eV, which can reverse the change on switching. So such a difference may come from the face that was found, and not from the film or electrode.", "numerical_checks": "The relaxation took 9 DFT points, and left a largest force of 0.030 eV/Å. A single point with spin, repeated with a tighter tolerance as it hadn't settled, ended with no moment over 0.05 µB. A finer k-mesh moves PBEsol's barriers by up to 0.027 eV (1.7% of its gap), and the voltage across the film from 0.570 to 0.558 V (by 2%).", "doubts": ["Some of these results are doubtful; see the notes after them."], "the_film's_bulk": {"lattice": "stress-free", "atoms_in_its_cell": 12, "that_cell's_r²SCAN+rVV10_edges_A": [5.607, 5.609, 5.167], "angles_deg": [90.0, 90.0, 120.0], "gaps_eV": {"r²SCAN+rVV10": 2.15, "PBEsol": 1.62, "LDA": 1.66, "RPBE": 1.83, "HSE06": 3.45}, "the_polar_phase's_r²SCAN+rVV10_polarisation_across_the_film_uC_per_cm2": 82.8, "its_PBEsol_optical_permittivity": 4.1}, "the_electrodes": {"crystal": "fcc Rh", "face": "Rh(111)", "r²SCAN+rVV10_bulk_a_b_c_A": [3.795, 3.795, 3.795], "principal_strains_to_fit_the_film_percent": [0.4, 0.4], "atomic_planes": 5, "atoms_in_its_first_plane": {"Rh": 13}}, "on_switching": {"about": "The downward state is the upward one inverted. Each polarity has its own lowest interfaces, so these include any change in their bonding or registry, which a real electrode may not follow. The effective screening length is ε₀ times the barrier's change over the displacement field's, and is negative where that bonding outweighs the imperfect screening.", "either_electrode": {"electron_barrier_with_the_polarisation_pointing_away_less_towards_it_eV": {"r²SCAN+rVV10": -0.56, "PBEsol": -0.57, "LDA": -0.56, "RPBE": -0.56, "the_methods_agree_in_sign": "yes", "PBEsol_on_a_finer_k-mesh": -0.56}, "r²SCAN+rVV10_effective_screening_length_A": -0.029}}, "polarised_upwards": {"outcome": "It stays polar, with 102% of the bulk's polarisation across its middle.", "between_the_outermost_cation_planes_A": 18.17, "barriers_at_the_bottom_and_top_eV": {"HSE06's edges on r²SCAN+rVV10's line-up": {"for_electrons": [0.66, 1.22], "for_holes": [2.79, 2.23]}, "r²SCAN+rVV10": {"for_electrons": [0.27, 0.82], "for_holes": [1.87, 1.32]}, "PBEsol": {"for_electrons": [-0.06, 0.5], "for_holes": [1.68, 1.11]}, "LDA": {"for_electrons": [-0.04, 0.51], "for_holes": [1.7, 1.14]}, "RPBE": {"for_electrons": [0.11, 0.67], "for_holes": [1.72, 1.16]}, "PBEsol_on_a_finer_k-mesh": {"for_electrons": [-0.04, 0.52], "for_holes": [1.65, 1.1]}}, "upward_field_in_the_film_MV_per_cm": {"r²SCAN+rVV10": 3.1, "PBEsol": 3.1, "LDA": 3.1, "RPBE": 3.1}, "r²SCAN+rVV10_in_the_middle": {"upward_polarisation_of_its_structure_at_no_field_uC_per_cm2": 84.2, "upward_displacement_field_uC_per_cm2": 85.3, "strain_across_the_film_percent": 0.1}, "r²SCAN+rVV10_cation_planes_from_the_bottom": {"height_A": [0.0, 2.59, 5.18, 7.76, 10.35, 12.94, 15.53, 18.17], "cations'_offset_above_their_layer's_anions_A": [0.57, 0.62, 0.62, 0.62, 0.62, 0.62, 0.62, 0.68], "that_offset_in_the_bulk_A": [0.61, 0.61, 0.61, 0.61, 0.61, 0.61, 0.61, 0.61], "states_at_the_Fermi_level_per_eV_and_cation": [0.027, 0.0017, 0.00018, 3.7e-05, 5.6e-05, 0.00058, 0.0078, 0.049], "cations'_mean_Bader_charge_e": [1.4, 1.41, 1.41, 1.41, 1.41, 1.41, 1.4, 1.27]}, "r²SCAN+rVV10_interfaces": {"bottom": {"outermost_cations_to_the_electrode's_first_plane_A": 2.68, "that_plane's_buckling_A": 0.21, "outermost_non-metals'_heights_beyond_those_cations_A": {"O": [0.49, 0.54, 0.56, 0.56, 0.58, 0.59, 0.6, 0.61, 0.65]}, "contacts_from_the_film_to_the_electrode": [{"pair": "O–Rh", "per_nm2": 11.0, "shortest_and_mean_A": [2.1, 2.22]}, {"pair": "Zn–Rh", "per_nm2": 11.0, "shortest_and_mean_A": [2.72, 2.95]}, {"pair": "Mg–Rh", "per_nm2": 8.6, "shortest_and_mean_A": [2.83, 3.1]}], "Bader_charge_of_the_electrode's_nearer_half_e_per_nm2": 2.27, "outermost_non-metals'_mean_Bader_charges_e": {"O": -1.27}, "search": "PET-MAD relaxed 192 structures, and DFT tried 2. In J/m² over the chosen one they had 0.00, 0.00 in r²SCAN+rVV10, roughly, and 0.00, 0.01 on PET-MAD."}, "top": {"outermost_cations_to_the_electrode's_first_plane_A": 2.43, "that_plane's_buckling_A": 0.1, "outermost_non-metals'_heights_beyond_those_cations_A": {"O": [-0.7, -0.69, -0.69, -0.68, -0.67, -0.67, -0.67, -0.67, -0.66]}, "contacts_from_the_film_to_the_electrode": [{"pair": "Zn–Rh", "per_nm2": 15.9, "shortest_and_mean_A": [2.55, 2.74]}, {"pair": "Mg–Rh", "per_nm2": 9.8, "shortest_and_mean_A": [2.73, 3.03]}], "Bader_charge_of_the_electrode's_nearer_half_e_per_nm2": -2.43, "outermost_non-metals'_mean_Bader_charges_e": {"O": -1.39}, "search": "Of 192 structures relaxed on PET-MAD, no other was distinct and low enough to try in DFT."}}, "r²SCAN+rVV10_structure": {"formula": "Zn48O72Mg24Rh65", "cell_A": [[0.0, 9.716, 0.0], [-8.411, 4.858, 0.0], [0.567, -3.608, 31.963]], "only_these_atoms_are_printed": "those from 0.7 Å inside the outermost cations' planes to 3.7 Å outside", "atoms_x_y_z_A": "Rh -3.20 11.25 -2.79; Rh -2.52 8.68 -2.79; Rh -7.70 10.13 -2.75; Rh -1.89 6.01 -2.74; Rh -1.25 3.45 -2.72; Rh -5.01 9.38 -2.69; Rh -3.87 4.06 -2.63; Rh -5.84 11.92 -2.63; Rh -0.03 7.93 -2.63; Rh -0.65 0.89 -2.62; Rh -7.01 7.57 -2.61; Rh -4.41 6.74 -2.61; Rh -6.44 4.89 -2.58; O -1.06 4.81 -0.65; O -3.96 9.66 -0.61; O -0.93 8.00 -0.60; O -6.53 11.35 -0.59; O -3.77 3.32 -0.58; O -1.05 1.41 -0.56; O -3.90 6.54 -0.56; O -6.77 8.02 -0.54; O -6.58 4.83 -0.49; Zn -2.96 11.30 -0.09; Zn -2.84 8.11 -0.08; Zn -0.01 6.37 -0.04; Zn -0.23 3.12 -0.02; Mg -2.90 4.95 0.01; Mg -5.80 9.64 0.02; Zn -5.62 12.95 0.05; Mg -0.03 9.60 0.06; Zn -5.74 6.49 0.08; O -0.07 9.70 17.48; O -2.96 4.83 17.48; O -5.70 9.66 17.48; O -2.89 8.07 17.49; O -5.68 12.87 17.50; O -5.72 6.47 17.50; O -0.09 6.43 17.50; O -2.86 11.35 17.51; O -0.08 3.21 17.51; Mg -6.60 4.81 18.07; Mg -1.08 4.82 18.07; Mg -3.82 9.72 18.07; Zn -1.01 8.08 18.11; Zn -3.86 6.47 18.20; Zn -6.62 11.25 18.23; Zn -0.99 1.61 18.24; Zn -6.64 8.08 18.28; Zn -3.84 3.21 18.30; Rh -5.62 6.90 20.56; Rh -6.28 9.54 20.56; Rh -8.23 7.65 20.57; Rh -4.35 11.38 20.58; Rh -4.98 4.29 20.58; Rh -2.40 3.53 20.59; Rh -6.94 12.16 20.62; Rh -3.02 6.15 20.62; Rh -1.77 10.61 20.63; Rh -3.68 8.75 20.63; Rh -7.60 5.03 20.64; Rh -0.45 5.43 20.65; Rh -1.10 8.02 20.66"}}, "notes_on_the_results": {"doubts": ["In this stack, in r²SCAN+rVV10 a band edge at a face is within 0.3 eV of the Fermi level or past it, so carriers may spill into the film and screen it more than they would with the true gap."]}, "run_times": ["r²SCAN+rVV10 relaxation of the film's bulk crystal in VASP (12 atoms): 1,563 s on 32 vCPUs (AMD EPYC).", "r²SCAN+rVV10, PBEsol, LDA, RPBE, TASK band edges of the film's bulk crystal in VASP (12 atoms): 233 s on 32 vCPUs (AMD EPYC).", "HSE06 band edges of the film's bulk crystal in VASP (12 atoms): 1,247 s on 32 vCPUs (AMD EPYC).", "r²SCAN+rVV10 Berry phases and PBEsol optical permittivity of the film's bulk crystal in VASP (12 atoms): 594 s on 32 vCPUs (AMD EPYC).", "r²SCAN+rVV10 relaxation of an electrode's bulk crystal in VASP (4 atoms): 387 s on 16 vCPUs (AMD EPYC).", "search for an interface's structure with the learned potential PET-MAD, 2 runs (137 atoms): 672 to 734 s each on 32 vCPUs (AMD EPYC).", "first relaxation of a capacitor with the learned potential PET-MAD, 3 runs (173 to 209 atoms): 21 to 25 s each on 8 vCPUs (AMD EPYC).", "r²SCAN+rVV10 relaxation of a capacitor in VASP, with steps from PET-MAD, 3 runs (173 to 209 atoms): 4,624 to 7,210 s each on 32 vCPUs (AMD EPYC, Intel Xeon).", "r²SCAN+rVV10 single point of a capacitor in VASP, with Bader charges by critic2 (209 atoms): 2,460 s on 32 vCPUs (Intel Xeon).", "PBEsol, LDA, RPBE single points of a capacitor in VASP (209 atoms): 3,059 s on 32 vCPUs (Intel Xeon).", "PBEsol single point of a capacitor in VASP (209 atoms): 3,772 s on 32 vCPUs (Intel Xeon).", "r²SCAN+rVV10 single point of a capacitor with spin in VASP (209 atoms): 6,647 s on 32 vCPUs (AMD EPYC).", "tighter r²SCAN+rVV10 single point of a capacitor with spin in VASP (209 atoms): 13,820 s on 32 vCPUs (Intel Xeon).", "r²SCAN+rVV10 band edges and Berry phase of a crystal that repeats the film's middle in VASP (12 atoms): 90 s on 32 vCPUs (AMD EPYC)."]}